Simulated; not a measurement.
{"formula": "LiVF6", "space_group": "C2/m", "property": "band gap under pressure", "method": {"name": "r²SCAN, from cells of slightly less and more volume with the shape and atoms relaxed, at 0 K", "program": "dft", "known_error": "In our tests of r²SCAN on nine mostly stiff crystals without moments, the gap's dE/d ln V was on average 1.0 eV from the measured one and its dE/dP 7 meV per GPa, though a soft crystal's error per GPa can be many times that."}, "notes": ["The remaining notes are on the crystal's structure and ground state.", "The gap of a halide in r²SCAN is typically 25 to 35% too narrow, by our tests."], "caution": "Some of these results are doubtful; see the notes after them.", "structure": {"cell": {"a": 8.972, "b": 5.349, "c": 5.161, "beta": 125.17}, "sites": [["Li", "2a", 0, 0, 0], ["V", "2d", 0, 0.5, 0.5], ["F", "4i", 0.2664, 0, 0.1723], ["F", "8j", 0.0466, 0.2649, 0.3121]], "relaxed_in": "r²SCAN", "starting_structure": "a calculated one from the Materials Project"}, "values": {"gap_slope_with_pressure_meV_per_GPa": -7.0, "gap_slope_with_log_volume_eV": 0.13, "least_direct_gap_slope_with_log_volume_eV": 0.08, "hydrostatic_bulk_modulus_GPa": 18.1}, "ground_state": {"method": "r²SCAN", "program": "dft", "energy_above_hull_meV_per_atom": 0, "band_gap_eV": 3.43, "magnetic_order": "none"}, "notes_on_the_results": {"notes": ["With 2% less and more volume (steps of 0.02 in ln V), and the shape and atoms relaxed, the pressure changes by +0.37 and −0.35 GPa, which is a bulk modulus of 18.1 GPa. Each 1% of volume changes a by 0.38%, b by 0.13% and c by 0.50%, and the angles too.", "The r²SCAN gap changes by −2 meV when squeezed and by +3 meV when stretched, so dE/d ln V is 0.13 eV and dE/dP is −7.0 meV per GPa.", "The least direct gap changes by −1 meV when squeezed and by +2 meV when stretched, so its dE/d ln V is 0.08 eV and its dE/dP is −4.2 meV per GPa.", "Its elastic constants didn't settle whether the structure is mechanically stable, and these results are for it with its symmetry kept.", "A slope of under 1 eV in the volume is within the method's error, so even its sign is unsure."]}, "run_times": {"this_property": ["r²SCAN relaxation in a fixed cell, 9 runs (8 atoms, 7×7×7 k-mesh): from 5 s (2 steps) to 17 s (4 steps) on 16 vCPUs (Intel Xeon), summing to 84 s.", "r²SCAN single point with band energies, 3 runs (8 atoms, bands at 80 k-points): from 10 s (105 k-points) to 10 s (96 k-points) on 4 vCPUs (Intel Xeon), summing to 30 s.", "Together these used 24 vCPU-minutes."]}}